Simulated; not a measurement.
{"formula": "TlZnSnBr5", "space_group": "C2/c", "property": "Mössbauer parameters", "of": {"nucleus": "119Sn"}, "method": {"name": "r²SCAN+rVV10", "program": "dft", "known_error": "In our tests its isomer shifts missed 27 measured ones by 0.12 mm/s on average, and its splittings were typically a quarter off, and too large for tin(II)."}, "notes": ["The parameters are for atoms at rest. Velocities are for the γ ray of 23.87 keV. The splitting has the sign of eQVzz, for the excited level's tabulated quadrupole moment Q of −132 mb (Stone, IAEA, INDC(NDS)-0833, 2021).", "The isomer shift is against CaSnO₃ or SnO₂, from the density at the nucleus by a straight line that is fitted to the measured shifts of 27 sites. How well it ranks similar crystals hasn't been tested.", "Spin–orbit coupling is left out, which can move the gradients at and beside Tl and Sn. In our tests it moved some heavy elements' by next to nothing, and Bi's in Bi₂Se₃ by over half.", "The remaining notes are on the crystal's structure and ground state.", "Without spin–orbit coupling, the gap in r²SCAN+rVV10 of a halide of Tl or Pb is typically about 10% too narrow."], "structure": {"cell": {"a": 9.336, "b": 12.578, "c": 10.071, "beta": 113.76}, "sites": [["Tl", "4e", 0, 0.3592, 0.25], ["Zn", "4e", 0, 0.683, 0.25], ["Sn", "4a", 0, 0, 0], ["Br", "4e", 0, 0.1055, 0.25], ["Br", "8f", 0.131, 0.2125, 0.6326], ["Br", "8f", 0.1734, 0.4254, 0.95]], "relaxed_in": "r²SCAN+rVV10", "starting_structure": "a calculated one from the Alexandria database"}, "values": {"sites": {"Sn": {"isomer_shift_mm_per_s": 4.23, "quadrupole_splitting_mm_per_s": 0.75, "Vzz_1e21_V_per_m2": -8.99, "asymmetry": 0.14, "Vzz_axis": "towards a neighbouring Br"}}}, "ground_state": {"method": "r²SCAN+rVV10", "program": "dft", "energy_above_hull_meV_per_atom": 56, "magnetic_order": "none"}, "notes_on_the_results": {"notes": ["By Löwdin's projections, Sn's valence shell holds 1.96 s and 1.43 p electrons, of which the p orbital along the axis of Vzz holds 0.52 electrons, and the two across it 0.45 each on average. These counts move charge from anions to cations, so they compare only between sites with like neighbours, and to about 0.03 electron. In our tests an imbalance of under 0.2 electron followed the gradient poorly. In a few test crystals an s electron was worth about +3.6 mm/s of shift, and a p electron −0.4."]}, "run_times": {"this_property": ["r²SCAN+rVV10 single point with electric field gradients (16 atoms, 84 k-points): 25 s on 16 vCPUs (Intel Xeon).", "r²SCAN+rVV10 single point (16 atoms, 84 k-points): 22 s on 16 vCPUs (Intel Xeon).", "Together these used 13 vCPU-minutes."]}}